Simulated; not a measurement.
{"formula": "Mg2Au5Al", "space_group": "Pbam", "property": "orbital make-up of the electronic states", "method": {"name": "r²SCAN, with Löwdin's projections of the states", "program": "our DFT code", "known_error": "In our tests on 61 crystals, our DFT code and VASP agreed within 0.05 eV on a centre and 1 point on a share nine times in ten, but another choice of orbitals often changes a share by 10 to 60% of itself, and typically moves a centre by 0.1 eV, or by 0.3 for an early metal's d and 0.7 for a metal's p."}, "notes": ["Our DFT code projects the states on free atoms' orbitals, made orthogonal by Löwdin's method, and our own script averages over energy, so counts and shares are approximate.", "A shell's centre is the mean energy of the middle 80% of its filled states, over all its element's atoms, and its marks are the means around their 10% and 90% points. Its count includes its share of the bonds, so a formally empty shell has one too.", "Energies are from the Fermi level, and states are counted down to −12 eV, or −17 for Al 3p. A shell may have gaps between its marks, so its centre is a mean and needn't be a level. Weight in a distant band can pull a mark far out, and the centre too.", "Densities of states are of both spins, and are converged to about 5%, except beside narrow peaks and in dips. Those at the Fermi level are averaged over about 0.1 eV, so beside a steep edge they take in its tail.", "These states are calculated without spin–orbit coupling, which would split Au 5d."], "caution": "Some of these results are doubtful; see the notes after them.", "values": {"filled_shells": {"Au 5d": {"electrons_per_atom": 9.7, "centre_eV": -5.16, "lower_mark_eV": -6.7, "upper_mark_eV": -3.5}, "Al 3p": {"electrons_per_atom": 2.8, "centre_eV": -4.45, "lower_mark_eV": -7.7, "upper_mark_eV": -0.8}}, "states_at_the_fermi_level_per_eV_per_atom": 0.25, "mean_states_per_eV_per_atom_in_ranges_from_the_fermi_level": {"−1.5 to 0 eV": 0.28, "−0.3 to 0 eV": 0.26, "0 to 0.3 eV": 0.24, "0 to 1.5 eV": 0.26}, "shares_at_the_fermi_level_percent": {"Al 3p": 17, "Au 5d": 16, "the rest": 67}, "states_at_the_fermi_level_per_eV_per_atom_of_its_element": {"Au 5d": 0.063, "Al 3p": 0.34}}, "structure": {"cell": {"a": 5.628, "b": 11.144, "c": 4.337}, "sites": [["Mg", "4g", 0.1759, 0.1424, 0], ["Au", "2b", 0, 0, 0.5], ["Au", "4g", 0.183, 0.3994, 0], ["Au", "4h", 0.0656, 0.7374, 0.5], ["Al", "2d", 0, 0.5, 0.5]], "relaxed_in": "r²SCAN", "starting_structure": "a calculated one from the Alexandria database"}, "ground_state": {"method": "r²SCAN", "program": "our DFT code", "energy_above_hull_meV_per_atom": 6, "magnetic_order": "none"}, "notes_on_the_results": {"notes": ["Within 1.5 eV of the Fermi level the density of states, per eV and atom and averaged over about 0.1 eV, is highest (0.32) at −0.90 eV. Within 1.5 eV of the Fermi level it is lowest (0.24) at +0.10 eV.", "The rest of the states lies in shells that aren't named, such as most elements' outer s, or in no orbital, as between the atoms. At the Fermi level it is so large that the named shells are a poor description. Most metals' empty p shells aren't projected on, so their neighbours' counts and shares take in part of that weight."]}, "run_times": {"this_property": ["Our DFT code, r²SCAN single point with density of states (16 atoms, 224 k-points, 1,080-point k-mesh for the density of states): 54 s on 16 vCPUs (AMD EPYC)."]}}